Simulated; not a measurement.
{"formula": "Cs2TlAs", "space_group": "Amm2", "property": "relaxed structure and formation energy", "method": {"name": "r²SCAN+rVV10", "program": "our DFT code"}, "notes": ["A learned potential took the relaxation's first steps, and DFT finished it. No distortion of lower symmetry was looked for, except any that an order of spins or orbitals brings, so the crystal may be unstable against one.", "The values with spin–orbit coupling rest on a further run, with no atom moved. All the others leave it out. In our tests on six compounds, our DFT code and VASP differed by 0.01 eV per atom on average in the coupling's effect on the formation energy.", "The hull is built from a list of measured and predicted phases of these elements, in the same method. Most of those were relaxed by a learned potential and then loosely by DFT, which in a few left the potential's cell as it was.", "Without spin–orbit coupling, which lowers free atoms of Tl, Pb, Bi and Po, the cohesive energy is too high.", "A label such as Cs1 counts that element's sites, in the structure's order.", "The formation energy is relative to bcc Cs, hcp Tl and grey As."], "caution": "Some of these results are doubtful; see the notes after them.", "structure": {"cell": {"a": 4.412, "b": 5.622, "c": 13.786}, "sites": [["Cs", "2a", 0, 0, 0], ["Cs", "2b", 0.5, 0, 0.3015], ["Tl", "2a", 0, 0, 0.7016], ["As", "2b", 0.5, 0, 0.5784]], "relaxed_in": "r²SCAN+rVV10", "before_relaxation": {"source": "a calculated one from the Alexandria database", "space_group": "Amm2", "cell": {"a": 4.534, "b": 5.76, "c": 14.06}, "sites": [["Cs", "2a", 0, 0, 0], ["Cs", "2b", 0.5, 0, 0.2991], ["Tl", "2a", 0, 0, 0.6976], ["As", "2b", 0.5, 0, 0.5756]]}}, "values": {"formation_energy_eV_per_atom": -0.435, "energy_above_hull_meV_per_atom": 40, "cohesive_energy_eV_per_atom": 2.18, "band_gap_eV": 0.44, "gap_is_direct": true, "least_direct_gap_eV": 0.44, "density_g_per_cm3": 5.29, "volume_Å3_per_atom": 42.75, "magnetic_order": "none", "formation_energy_with_spin_orbit_eV_per_atom": -0.451, "band_gap_with_spin_orbit_eV": 0.36, "least_direct_gap_with_spin_orbit_eV": 0.37, "dimensions_of_bonding": 3, "is_polar": true, "nearest_neighbours_Å": {"Tl–As": 2.78, "Cs–As": 3.73}, "neighbours": {"Cs1": "4 As at 3.73 Å [CsAs₄, all to one side, with angles of 72, 98 and 146°]", "Cs2": "3 As (1 at 3.82 and 2 at 4.17 Å) and 4 Tl at 3.83 Å", "Tl": "2 As at 2.78 Å (105° apart)", "As": "2 Tl at 2.78 Å (105° apart) and 7 Cs (4 at 3.73, 1 at 3.82 and 2 at 4.17 Å) [AsTl₂Cs₇ tricapped trigonal prism]"}, "lowest_mixture_of_other_formulas": [{"formula": "Cs6TlAs3", "space_group": "P2_1/m", "share_of_atoms": 0.658, "formation_energy_eV_per_atom": -0.545, "structure_is_by_analogy": true}, {"formula": "Cs3Tl3As2", "space_group": "Cmcm", "share_of_atoms": 0.21, "formation_energy_eV_per_atom": -0.393, "structure_is_from": "Alexandria"}, {"formula": "CsTl4", "space_group": "I4/mmm", "share_of_atoms": 0.132, "formation_energy_eV_per_atom": -0.118, "structure_is_from": "Alexandria"}], "energy_above_that_mixture_meV_per_atom": 21}, "notes_on_the_results": {"notes": ["With a gap as narrow as this crystal's, r²SCAN+rVV10 can put the wrong valley lowest, as it does in Ge.", "The crystal lies 40 meV per atom above another structure of this formula, one built by analogy with a form of Na₂TlAs, in space group P2_1/m. That structure has a formation energy of −0.475 eV per atom and 39.3 Å³ per atom, and is listed with 8 atoms in its primitive cell. On its own mesh of k-points, that structure's gap is 0.4 eV in r²SCAN+rVV10 (a full calculation, which looks between those k-points, may find it up to 1 eV narrower, or closed).", "The relaxed crystal is itself among the listed phases, one from Alexandria.", "No moments survive from a start with parallel spins.", "The band gap is direct, at a point near k = (0, 0.54, 0). The valence bands are as high at a point near k = (0, 0.45, 0), to within 0.01 eV. Here k is in the reciprocal axes of the conventional cell.", "Spin–orbit coupling changes the gap by at most a third, and on average narrows the direct gaps by under a third of the least one, so the bands are taken not to be inverted by it.", "In r²SCAN+rVV10, a gap as narrow as this crystal's is often half the real one, or less."], "on_the_method": {"known_error": "On compounds with a large volume per atom in our tests, it missed measured formation enthalpies by 0.06 eV per atom and volumes by 1.7% on average. Its competing phases and elements may have used any of our builds. Put on one zero, their energies agreed within 0.13 meV per atom in nine of ten, but about one magnetic run in fifty ended in another state."}}, "run_times": {"relaxation_and_ground_state": ["The learned potential PET-MAD, first guess at the structure, which DFT may not use (4 atoms): 16 s on 4 vCPUs (Intel Xeon).", "Our DFT code, r²SCAN+rVV10 single point, 2 runs (4 atoms): 4 s (80 k-points) and 17 s (48 k-points, spin-polarised) on 4 vCPUs (Intel Xeon).", "Our DFT code, r²SCAN+rVV10 relaxation, 2 runs (4 atoms): 13 s (120 k-points, 7 steps) and 17 s (240 k-points, 2 steps) on 4 vCPUs (Intel Xeon).", "Our DFT code, r²SCAN+rVV10 single point with band energies, 3 runs (4 atoms, 144 k-points): from 10 s (bands at 10 k-points) to 17 s (bands at 19 k-points) on 4 vCPUs (Intel Xeon), summing to 43 s.", "Our DFT code, r²SCAN+rVV10+SOC single point with band energies (4 atoms, 80 k-points, bands at 11 k-points): 11 s on 4 vCPUs (Intel Xeon).", "Our DFT code, r²SCAN+rVV10+SOC single point with band energies (4 atoms, 80 k-points, with a search for the band edges over many further k-points): 6 s on 16 vCPUs (AMD EPYC).", "Together these used 9.7 vCPU-minutes."]}}